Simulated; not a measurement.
{"formula": "CeAm2P3", "space_group": "Immm", "property": "band gap", "method": {"name": "HSE06, without phonons or spin–orbit coupling", "program": "dft", "known_error": "In our tests HSE06 closed several narrow gaps, of up to 0.3 eV, and an optical one of 0.75 eV. A zero can also be false where the real crystal has a lower symmetry."}, "notes": ["The remaining notes are on the crystal's structure and ground state.", "Nearly all the compounds of Am from which the hull is built are copies of like elements' compounds, so a missing competing phase is likelier than usual.", "r²SCAN leaves the 4f electron of trivalent Ce at the Fermi level, which can make an insulator a metal. A partly filled 4f shell has several states in r²SCAN, and a calculation can end in one that is up to 0.1 eV per atom above the lowest.", "A partly filled 5f shell has several states in r²SCAN, and a calculation can end in one that is up to 0.1 eV per atom above the lowest, with another gap and another ranking of the magnetic orders. In our tests, r²SCAN's volumes for metals with moments on americium ran from 4 to 15% too large. In our tests against measurement, r²SCAN bound trivalent americium too weakly, by about 0.8 eV for each Am atom, and tetravalent by 0.4. So it can make americium divalent where it really isn't.", "The ground state's moments on americium are the spins alone, without the orbital moments that spin–orbit coupling brings. In trivalent americium, the usual kind, the orbital moment cancels the spin, so americium may really have no moment.", "DFT can miss strong correlation in the 5f bands of americium, so the real states at the Fermi level may be quite different.", "r²SCAN+rVV10 can give a metal moments that are too large, or that the real one lacks, and can choose the wrong order."], "caution": "Some of these results are doubtful; see the notes after them.", "structure": {"cell": {"a": 4.092, "b": 5.774, "c": 12.239}, "sites": [["Ce", "2a", 0, 0, 0], ["Am", "4i", 0, 0, 0.3328], ["P", "2d", 0.5, 0, 0.5], ["P", "4j", 0.5, 0, 0.165]], "relaxed_in": "r²SCAN+rVV10", "starting_structure": "a guess, made by putting other elements into another crystal's structure, with its cell estimated from like compounds, by learned potentials and a fit to DFT's volumes"}, "values": {"band_gap_eV": 0.0}, "ground_state": {"method": "r²SCAN+rVV10", "program": "dft", "energy_above_hull_meV_per_atom": 0, "band_gap_eV": 0.0, "band_gap_with_spin_orbit_eV": 0.0, "magnetic_order": "ferromagnetic"}, "notes_on_the_results": {"notes": ["It isn't counted as a half-metal in HSE06: the minority spin has a gap of 0.42 eV, but the Fermi level lies at or beyond its upper edge.", "HSE06's state is the lower of two that were found with the d or f orbitals filled differently, by 15 meV per atom.", "The remaining notes are on the crystal's structure and ground state.", "Spin–orbit coupling takes the ground state's density of states at the Fermi level from 1.02 to 1.78 per eV per atom. So large a change may come from a sharp peak, and is then unreliable."]}, "run_times": {"this_property": ["HSE06 single point with band energies, 2 runs (6 atoms, 135 k-points, bands at 14 k-points, spin-polarised): 4.1 to 14 min each on 16 vCPUs.", "PBEsol+U single point, 3 runs (6 atoms, 16 k-points, spin-polarised): 4 to 16 s each on 4 vCPUs (AMD EPYC), summing to 25 s.", "PBEsol+U search for the lowest filling of the orbitals (6 atoms, 16 k-points, spin-polarised, light settings): 70 s on 4 vCPUs (AMD EPYC).", "Together these used 4.9 vCPU-hours."]}}